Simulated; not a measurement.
{"formula": "Y11In6Si4", "space_group": "I4/mmm", "property": "electron–phonon coupling and superconductivity", "method": {"name": "An attempt at harmonic phonons and their coupling to the electrons by linear response in PBEsol, without spin–orbit coupling, and then at the isotropic Eliashberg equations, with an assumed μ* of 0.13, the conventional value (arXiv:cond-mat/9604124), which we take at the phonons' root mean square energy", "program": "dft", "known_error": "In our tests on 33 superconductors, which were without spin–orbit coupling, it missed the measured transition temperatures by a factor of about two on average, and 19 values of λ that are inferred from experiment by a factor of 1.4. Those runs had passed the checks that this one failed."}, "notes": ["It's in PBEsol since the DFT code's linear response in r²SCAN, as we've set it up, could have outlasted the time that we give a run."], "caution": "Some of these results are doubtful; see the notes after them.", "values": {"electron_phonon_coupling_lambda": null, "superconducting_temperature_K": null}, "structure": {"cell": {"a": 11.475, "c": 16.265}, "sites": [["Y", "4e", 0, 0, 0.3317], ["Y", "8h", 0.1679, 0.1679, 0], ["Y", "16n", 0, 0.2506, 0.1868], ["Y", "16n", 0, 0.3465, 0.3992], ["In", "8h", 0.3717, 0.3717, 0], ["In", "16m", 0.2063, 0.2063, 0.3294], ["Si", "4d", 0, 0.5, 0.25], ["Si", "4e", 0, 0, 0.1227], ["Si", "8i", 0.3468, 0, 0]], "relaxed_in": "r²SCAN", "starting_structure": "a calculated one from the Materials Project"}, "ground_state": {"method": "r²SCAN", "program": "dft", "energy_above_hull_meV_per_atom": 0, "magnetic_order": "none"}, "notes_on_the_results": {"notes": ["No value is given. It is a semimetal or a poor metal, with a plasma energy of 1.0 eV in PBEsol, whose few carriers depend too much on the functional and the mesh.", "The run's numbers follow all the same. They may be far off.", "The DFT code relaxed the crystal again in PBEsol, where its volume is 3.7% smaller. Linear response gave its harmonic phonons and their coupling to the electrons, on a mesh that stands for a supercell 11 Å wide. The electrons' smearing of 0.4 eV, with which the phonons were calculated, can hide a weak charge-density wave. For the sums over the Fermi surface, the phonons and their coupling were interpolated onto a much denser mesh.", "Coupling: λ = 0.41, with 0.71 states per eV per atom at PBEsol's Fermi level. The density of states is averaged over much less than 0.1 eV, and a mean over that range differs from it. The phonons that couple have a logarithmic mean of 12.7 meV and a root mean square of 15.1 meV, so λ⟨ω²⟩ = 94 meV². That product goes inversely as the mass of the atoms that move, so it weighs light atoms most, and compares the strength of scattering only between crystals of like masses. The highest phonon is 41.2 meV.", "Phonons under 12.8 meV give half of λ. By wavevector, the 46% of the zone that couples most strongly gives half. The three lowest of the 126 branches give 5%. By the atoms that move, Y gives 0.23, In gives 0.15 and Si gives 0.04.", "Transition: the isotropic Eliashberg equations give 0.29 K with an assumed repulsion of μ* = 0.13 at the phonons' root mean square energy, 0.65 K with 0.10 and none down to 0.1 K with 0.16. McMillan's formula gives 0.33 K, and Allen and Dynes's 0.33 K.", "The anisotropic equations, which let the gap vary over the Fermi surface as it can in a clean crystal, and follow the density of states away from the Fermi level, give 0.46 K. At a quarter of that temperature, the middle 90% of the states at the Fermi level have gaps of 0.048 to 0.081 meV, a spread of 50% of their mean. With a transition under 1 K, that spread is unsure, and isn't among the values.", "The coupling makes the electrons 1 + λ = 1.41 times as heavy, and with that their heat capacity over the temperature is γ = 49.32 mJ/(mol K²) per formula unit. The bands alone give a plasma energy of E = 1.0 eV and a Fermi speed of v = 0.12 × 10⁶ m/s, in the mean over directions. Without defects, the London penetration depth is then ħc√(1 + λ)/E = 225 nm. Mitrović's fit gives a superconducting gap of Δ = 0.0438 meV for the isotropic transition, and so a coherence length of ħv/(πΔ(1 + λ)) = 407 nm.", "With an eighth of the points on the mesh for the Fermi surface, λ comes out 1% lower, and the transition within 0.1 K. The density of states on the mesh for the Fermi surface is 15% above the converged one, so λ is probably about as much too high. The figure that is given for the states at the Fermi level is the converged one, and not the mesh's. The phonons' own mesh wasn't refined. The phonons were calculated directly at none of the wavevectors that would double the primitive cell, so an instability there could be missed."]}, "run_times": {"this_property": ["PBEsol single point (42 atoms, 2×2×2 k-mesh): 30 s on 4 vCPUs (Intel Xeon).", "PBEsol single point (42 atoms, 5×5×5 k-mesh): 25 s on 16 vCPUs (Intel Xeon).", "PBEsol relaxation (42 atoms, 75 k-points, 6 steps): 56 s on 16 vCPUs (Intel Xeon).", "PBEsol DFPT electron–phonon coupling with its ground state, Boltzmann resistivity and Eliashberg equations (42 atoms, 3×3×3 k-mesh, 1×1×1 q-mesh, 8×8×8 fine k- and q-mesh): 2.6 h on 60 vCPUs (Intel Xeon).", "Together these used 154 vCPU-hours."]}}